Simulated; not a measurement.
{"formula": "ScCo4Ga3", "space_group": "P4/mmm", "property": "altermagnetism and spin splitting", "method": {"name": "r²SCAN", "program": "dft", "known_error": "Its classing of a given order agreed with a second analysis for all 137 antiferromagnets in our tests, so it is as sure as the calculated order and structure."}, "notes": ["In the calculated order, spins are opposed in all of the Co–Co pairs at 2.69 Å and in none at 2.94 Å. The real crystal's pattern can be another.", "The remaining notes are on the crystal's structure and ground state.", "r²SCAN puts the magnetic metals Cr, Fe and Co too low in energy beside many of their compounds, so one that has been made can seem unstable, most of all where that element is among its competing phases.", "r²SCAN can give a metal moments that are too large, or that the real one lacks, and can choose the wrong order."], "structure": {"cell": {"a": 4.157, "c": 5.773}, "sites": [["Sc", "1a", 0, 0, 0], ["Co", "4i", 0, 0.5, 0.2669], ["Ga", "1b", 0, 0, 0.5], ["Ga", "1c", 0.5, 0.5, 0], ["Ga", "1d", 0.5, 0.5, 0.5]], "relaxed_in": "r²SCAN", "starting_structure": "a calculated one from the Alexandria database"}, "values": {"is_altermagnet": false, "largest_spin_moment_within_a_sphere_μB": 0.89, "best_other_order_less_best_altermagnet_meV_per_magnetic_atom": -52}, "ground_state": {"method": "r²SCAN", "program": "dft", "energy_above_hull_meV_per_atom": 35, "magnetic_order": "antiferromagnetic"}, "notes_on_the_results": {"notes": ["It isn't an altermagnet, since an inversion takes one spin's atoms to the other's, which makes the two spins' bands the same at every k-point. Of the orders that were searched, the best altermagnet lies 52 meV per Co higher. That compares the best order of each sort on the structure and k-points of the search's rougher runs, and so leaves out what each gains by relaxing."]}}